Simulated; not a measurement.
{"formula": "AlNb3(AsO4)6", "space_group": "R3", "property": "spin–orbit splittings at the band edges", "method": {"name": "r²SCAN with spin–orbit coupling", "program": "dft", "known_error": "In our tests on 11 semiconductors with no atom heavier than tellurium, r²SCAN's split-off energies were typically 5% under the measured ones (in Carrier and Wei, arXiv:cond-mat/0403409), while its gaps are usually too narrow, and its spin splittings have had only one test against measurement (Sakano et al., arXiv:1205.3005)."}, "notes": ["The bands, and so the gap, were made self-consistent with spin–orbit coupling, with no atom moved.", "Coordinates of k are in the reciprocal axes of the conventional cell.", "The remaining notes are on the crystal's structure and ground state.", "In a wide-gap oxide of Ti, V, Nb, Ta, Mo or W, the gap in r²SCAN is typically 0 to 15% below the measured edge of absorption, by our tests."], "values": {"r²SCAN_gap_without_the_coupling_eV": 3.73, "r²SCAN_gap_with_the_coupling_eV": 3.71, "valence_top_at": "near k = (0, 0, 0.13)", "conduction_bottom_at": "near k = (0.46, −0.44, 1.15)", "valence_spin_splitting_meV": 5, "valence_spin_splitting_coefficient_α_eV_Å": 0.07, "conduction_spin_splitting_meV": 10, "conduction_spin_splitting_coefficient_α_eV_Å": 0.1}, "structure": {"cell": {"a": 8.75, "c": 23.016}, "sites": [["Al", "3a", 0, 0, 0.0011], ["Nb", "3a", 0, 0, 0.2171], ["Nb", "3a", 0, 0, 0.4968], ["Nb", "3a", 0, 0, 0.7113], ["As", "9b", 0.0091, 0.735, 0.1013], ["As", "9b", 0.0161, 0.2951, 0.6078], ["O", "9b", 0.0208, 0.1943, 0.5457], ["O", "9b", 0.0692, 0.8537, 0.7556], ["O", "9b", 0.0882, 0.8837, 0.0491], ["O", "9b", 0.1579, 0.4773, 0.9317], ["O", "9b", 0.1548, 0.6665, 0.1128], ["O", "9b", 0.1608, 0.6834, 0.8323], ["O", "9b", 0.196, 0.4608, 0.3264], ["O", "9b", 0.2035, 0.0834, 0.9541]], "relaxed_in": "r²SCAN", "starting_structure": "a guess, made by putting other elements into another crystal's structure, and relaxing or resizing it with learned potentials"}, "ground_state": {"method": "r²SCAN", "program": "dft", "energy_above_hull_meV_per_atom": 0, "magnetic_order": "none"}, "notes_on_the_results": {"notes": ["Without the coupling, neither edge is a threefold level that lies clear of the other bands, so no split-off energy is given.", "Spins at the valence edge: the band's two branches lie 4.9 meV apart. The edge lies 0.034 Å⁻¹ from Γ, where time reversal makes them meet, and 1.2 meV higher than the band there. Near Γ they part by 2αk, with a linear coefficient α of 0.07 eV Å along [0 0 1] and next to nothing across it. The spins keep mostly to one axis, along [0 0 1]. Their component along it makes up 100% of their squared length, with each direction of k weighted by its splitting squared. Rashba's pattern makes up 0% of the spins' squared length, with the same weights.", "Spins at the conduction edge: the band's two branches lie 10.0 meV apart. The edge lies 0.061 Å⁻¹ from the zone-boundary point k = (0, 0.5, 1), where time reversal makes them meet, and 2.0 meV lower than the band there. Near that point they part by 2αk, with a linear coefficient α of 0.10 eV Å roughly along [0 3 −1] and next to nothing across it. The spins keep mostly to one axis, along [3 −3 1]. Their component along it makes up 97% of their squared length, with each direction of k weighted by its splitting squared. The points that are equivalent to it, or nearly, have other axes, and over them all the share is 40%. Rashba's pattern makes up 18% of the spins' squared length, with the same weights."]}, "run_times": {"this_property": ["r²SCAN+SOC single point with band energies (34 atoms, 25 k-points, with a search for the band edges over many further k-points): 1.9 min on 16 vCPUs (AMD EPYC)."]}}